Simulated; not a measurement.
{"formula": "MnNb2O6", "space_group": "Pbcn", "property": "the electronic and static permittivities, Born charges and optical vibrations at Γ", "method": {"name": "the dielectric response, starting from the crystal as relaxed in PBEsol", "program": "our DFT code", "run_in": "PBEsol", "as_run": ["Our DFT code calculated the response to a field and the vibrations at Γ by perturbation theory in PBEsol, for the relaxed crystal, in its magnetic order."], "by_quantity": ["birefringence: PBEsol, of the electrons alone, at long wavelengths; in size", "refractive index: PBEsol, of the electrons alone, at long wavelengths"], "in_general": "Perturbation theory gives the electronic permittivity and, except in most magnets, the Born charges. Where it can't take the ground state's functional, another stands in. Harmonic vibrations give the ions' part. Against measurements, r²SCAN's electronic permittivity was typically 5% off (HSE06's 2%), at worst 31% high or 66% low, and the top frequency 3%. Across 120 crystals, r²SCAN's static permittivity was typically 4% off below 20, and 21% above. Our DFT code gives the electrons' response and force constants. A repeat uses VASP. Our own scripts take slopes where runs give only forces or Berry phases, impose symmetry and sum rules, find the modes, and apply Gonze and Lee's formulas.", "caveats": ["In our tests r²SCAN's ε∞ was 7% above measurement in GaAs, but 29% in Cu₂O, whose band edge has d states."]}, "notes": ["Our DFT code calculated the response to a field and the vibrations at Γ by perturbation theory in PBEsol, for the relaxed crystal, in its magnetic order."], "caution": "Some of these results are doubtful; see the notes after them.", "structure": {"cell": {"a": 14.253, "b": 5.715, "c": 5.043}, "sites": [["Mn", "4c", 0, 0.1659, 0.25], ["Nb", "8d", 0.1611, 0.3215, 0.7529], ["O", "8d", 0.0798, 0.1171, 0.9087], ["O", "8d", 0.096, 0.3942, 0.4285], ["O", "8d", 0.2439, 0.375, 0.0836]], "relaxed_in": "PBEsol", "starting_structure": "a measured one from the Crystallography Open Database"}, "values": {"electronic_permittivity": 8.18, "static_permittivity": 28.3, "refractive_index": 2.86, "birefringence": 0.18, "lowest_optical_vibration_at_Γ_in_cm⁻¹": 70, "highest_vibration_at_Γ_without_the_longitudinal_shift_in_cm⁻¹": 787, "highest_vibration_at_Γ_with_the_longitudinal_shift_in_cm⁻¹": 787}, "notes_on_the_results": {"notes": ["Electronic permittivity ε∞, with the ions held: 8.73 along a, 7.70 along b and 8.11 along c, with a mean of 8.18. Well below the gap and above the vibrations, the mean gives a refractive index of 2.860, and the birefringence is 0.180. In PBEsol, whose gaps are usually too narrow, the least direct gap is only 1.27 eV, so the index and the figures that follow from it may be too large. In our tests r²SCAN's ε∞ was 7% above measurement in GaAs, but 29% in Cu₂O, whose band edge has d states.", "Born charges in e, as means over directions: Mn +2.72, Nb +6.48 (principal values +5.25, +6.63 and +7.55), O1 −2.21 (principal values −3.90, −1.60 and −1.13), O2 −2.50 (principal values −4.28, −2.13 and −1.10), O3 −3.13 (principal values −5.73, −2.64 and −1.01).", "Static permittivity, with the ions free and the cell held: 24.6 along a, 24.3 along b and 36.1 along c, with a mean of 28.3. Of the 20.2 that the ions add to the mean, 4.13 comes from the vibration at 239 cm⁻¹ (kinetic energy 60% O, 26% Nb and 14% Mn), 2.30 from that at 247 cm⁻¹ (51% O and 46% Nb) and 1.79 from that at 216 cm⁻¹ (69% O and 28% Nb). The lowest vibration that adds 0.1 or more is at 128 cm⁻¹ (75% Nb and 21% Mn), and adds 0.31. The polar vibrations' mean frequency, weighted by what each adds and taken over inverse squares, is 240 cm⁻¹.", "Optical vibrations at Γ, without the longitudinal shift, run from 70 to 787 cm⁻¹, and number 105. The lowest one's kinetic energy is 72% Nb and 28% O, and the highest one's 90% O and 10% Nb. With the field that a long polar wave brings, the highest frequency in any direction is 787 cm⁻¹."], "on_the_method": {"caveats": ["In PBEsol, whose gaps are usually too narrow, the least direct gap is only 1.27 eV, so the index and the figures that follow from it may be too large."]}}, "run_times": {"this_calculation": ["Our DFT code, PBEsol DFPT Γ-point phonons, permittivity and Born charges with their ground state (36 atoms, 60 k-points, 240-point k-mesh for the field's response in a reduced basis, spin-polarised): 2.5 h on 16 vCPUs (Intel Xeon)."]}}